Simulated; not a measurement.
{"formula": "LaCo3", "space_group": "Pmmn", "property": "Bader charges", "method": {"name": "r²SCAN, with Bader's analysis of the density", "program": "our DFT code", "known_error": "In our tests on over 100 crystals, our DFT code's and VASP's mean charges of an element differed by 0.01 e in the median, and by about 0.3 e at most, in perchlorates, where our DFT code's match a calculation with all the electrons."}, "notes": ["A Bader charge is not an oxidation state: in a salt it's usually smaller, and in an alloy it also counts how the atoms share the space.", "Our own script averages the atoms' charges, and gives any maximum of the density on a bond between two like atoms of a non-metal or metalloid to those atoms.", "Electrons between the atoms, as in an electride, count as an atom's unless the density has a maximum there.", "The remaining notes are on the crystal's structure and ground state.", "r²SCAN puts the magnetic metals Cr, Fe and Co too low in energy beside many of their compounds, so one that has been made can seem unstable, most of all where that element is among its competing phases.", "r²SCAN can give a metal moments that are too large, or that the real one lacks, and can choose the wrong order."], "values": {"mean_charges_e": {"La": 1.38, "Co": -0.46}, "mean_basin_volumes_Å3": {"La": 23.8, "Co": 16.1}}, "structure": {"origin_choice": 2, "cell": {"a": 4.068, "b": 6.403, "c": 5.54}, "sites": [["La", "2a", 0.25, 0.25, 0.1202], ["Co", "2b", 0.25, 0.75, 0.3666], ["Co", "4e", 0.25, 0.0644, 0.5913]], "relaxed_in": "r²SCAN", "starting_structure": "a calculated one from the Alexandria database"}, "ground_state": {"method": "r²SCAN", "program": "our DFT code", "energy_above_hull_meV_per_atom": 11, "magnetic_order": "antiferromagnetic"}, "notes_on_the_results": {"notes": ["The remaining notes are on the crystal's structure and ground state.", "The crystal lies 11 meV per atom above another structure of this formula, one from Alexandria in space group R-3m."]}, "run_times": {"this_property": ["Our DFT code, r²SCAN single point with Bader charges (16 atoms, 288 k-points, spin-polarised): 88 s on 16 vCPUs (AMD EPYC)."]}}